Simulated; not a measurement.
{"formula": "Na4CeY3Se8", "space_group": "R-3m", "property": "magnetic ground state among collinear orders", "method": {"name": "r²SCAN+rVV10", "program": "dft", "known_error": "On compounds of Ce, Yb and the actinides in our tests, it told rightly whether a magnet has a net moment or is an antiferromagnet in 29 of 41, and gave moments to 30 of 43 that have no magnetic order."}, "notes": ["The moments are spins alone, and a site's is that within a sphere whose radius is about 0.4 of its atom's shortest bond.", "r²SCAN leaves the 4f electron of trivalent Ce at the Fermi level, which can make an insulator a metal. A partly filled 4f shell has several states in r²SCAN, and a calculation can end in one that is up to 0.1 eV per atom above the lowest.", "Beside the open 4f shell of trivalent Ce, Eu or Yb, the gap in r²SCAN+rVV10 usually opens at the 4f levels, and was 4 to 8 times too narrow in our tests on five oxides.", "The moment on Ce is the spin alone, without the orbital moment, which opposes the spin and is usually larger."], "caution": "Some of these results are doubtful; see the notes after them.", "values": {"magnetic_order": "antiferromagnetic", "kind_of_order_is_decided_in_this_method": false, "net_moment_μB_per_formula_unit": 0.0, "site_moments_μB": {"Ce": [1.01, -1.01]}, "list_of_orders": [{"order": "the ground state's order (spins opposed in 2/3 of the Ce–Ce pairs at 8.32 Å and 2/3 at 8.38 Å)", "energy_meV_per_magnetic_atom": -0.2}, {"order": "spins opposed in 2/3 of the Ce–Ce pairs at 8.32 Å and 1/3 at 8.38 Å", "energy_meV_per_magnetic_atom": -0.2}, {"order": "spins opposed in none of the Ce–Ce pairs at 8.32 Å and all at 8.38 Å", "energy_meV_per_magnetic_atom": -0.1}, {"order": "parallel spins", "energy_meV_per_magnetic_atom": 0}]}, "structure": {"cell": {"a": 8.321, "c": 20.585}, "sites": [["Na", "3a", 0, 0, 0], ["Na", "9e", 0.5, 0, 0], ["Ce", "3b", 0, 0, 0.5], ["Y", "9d", 0.5, 0, 0.5], ["Se", "6c", 0, 0, 0.2441], ["Se", "18h", 0.1625, 0.8375, 0.0881]], "relaxed_in": "r²SCAN+rVV10", "starting_structure": "a calculated one from the Alexandria database"}, "ground_state": {"method": "r²SCAN+rVV10", "program": "dft", "energy_above_hull_meV_per_atom": 5}, "notes_on_the_results": {"notes": ["By their coarse meshes of k-points, the list's energies can be several meV off.", "The magnetic order is undecided, since the states that were compared may fill their orbitals differently. The values are for the one that ends lowest. Spins are opposed in 2/3 of the Ce–Ce pairs at 8.32 Å and in 2/3 at 8.38 Å. The spins form alternating (012) layers, 5.9 Å apart. With its spins parallel, the net moment is 1.00 μB per formula unit, which counts the spin outside the spheres too.", "This is the lowest state found from five collinear starts. The list's distances and energies, per Ce, are from rougher runs with fewer k-points, on the structure relaxed from parallel spins. With the full k-points, and relaxed only where that promised a gain, this state lies 216 meV per Ce below parallel spins. Relaxing this order promised next to no gain, so its structure is the one to which the parallel start relaxed. The list leaves out the state without moments, which lies at +667.", "In our runs on such 4f spins, the parallel order and the best opposed one mostly lie within a few meV, so a difference this large probably comes from another filling of the 4f orbitals. So the order is in doubt.", "The spins lie far apart for so large a coupling. So the final difference probably comes from a distortion or a state that only one of the orders reached."]}}